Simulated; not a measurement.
{"formula": "Mn2Fe2Ni2GaAl", "space_group": "P-4m2", "property": "electric field gradients and quadrupole couplings", "method": {"name": "r²SCAN", "program": "our DFT code", "known_error": "In our tests on 74 crystals, none a known magnet or with a U, 83 quadrupole couplings lay typically 10% from the measured ones, but small ones can be far off, and in four salts with nearly degenerate d orbitals Fe's Mössbauer splittings were mostly 1.6 to 3 times too large."}, "notes": ["The gradients are for atoms at rest. Vzz is the tensor's principal value of largest size. A coupling is the size of eQVzz/h, for the isotope's tabulated quadrupole moment Q (Stone, IAEA, INDC(NDS)-0833, 2021). A site's number counts its element's sites in the structure's order.", "The gradient at Ni is less sure than the known error says. In our repeats of gradients over 0.3 × 10²¹ V/m² that passed our other checks, our DFT code's and VASP's sizes differed by over a quarter at 17 of 48 sites of Ni and 12 of 44 of Ir, against 4% of all others.", "The remaining notes are on the crystal's structure and ground state.", "r²SCAN puts the magnetic metals Cr, Fe and Co too low in energy beside many of their compounds, so one that has been made can seem unstable, most of all where that element is among its competing phases.", "A non-collinear magnetic order, of which none was calculated, may be lower.", "r²SCAN can give a metal moments that are too large, or that the real one lacks, and can choose the wrong order."], "caution": "Some of these results are doubtful; see the notes after them.", "structure": {"cell": {"a": 4.068, "c": 5.806}, "sites": [["Mn", "1a", 0, 0, 0], ["Mn", "1c", 0.5, 0.5, 0.5], ["Fe", "2g", 0, 0.5, 0.2496], ["Ni", "2g", 0, 0.5, 0.7484], ["Ga", "1b", 0.5, 0.5, 0], ["Al", "1d", 0, 0, 0.5]], "relaxed_in": "r²SCAN", "starting_structure": "a calculated one from the Open Quantum Materials Database"}, "values": {"sites": {"Mn1": {"Vzz_1e21_V_per_m2": 2.08, "asymmetry": 0.19, "isotope": "55Mn", "quadrupole_coupling_size_MHz": 16.6, "highest_NQR_line_MHz": 4.94}, "Mn2": {"Vzz_1e21_V_per_m2": -2.12, "asymmetry": 0.14, "isotope": "55Mn", "quadrupole_coupling_size_MHz": 16.9, "highest_NQR_line_MHz": 5.05}, "Fe": {"Vzz_1e21_V_per_m2": -1.69, "asymmetry": 0.88}, "Ni": {"Vzz_1e21_V_per_m2": -0.42, "asymmetry": 0.85, "isotope": "61Ni", "quadrupole_coupling_size_MHz": 1.63, "highest_NQR_line_MHz": 0.907}, "Ga": {"Vzz_1e21_V_per_m2": 0.76, "asymmetry": 0.58, "isotope": "69Ga", "quadrupole_coupling_size_MHz": 3.15, "highest_NQR_line_MHz": 1.66}, "Al": {"Vzz_1e21_V_per_m2": 0.11, "asymmetry": 0.69, "Vzz_axis": "along c", "isotope": "27Al", "quadrupole_coupling_size_MHz": 0.404, "highest_NQR_line_MHz": 0.112}}}, "ground_state": {"method": "r²SCAN", "program": "our DFT code", "energy_above_hull_meV_per_atom": 112, "magnetic_order": "ferrimagnetic"}, "notes_on_the_results": {"notes": ["By Löwdin's projections, Al's p orbital along the axis of Vzz holds 0.96 electrons, and the two across it 0.96 each on average. These counts move charge from anions to cations, so they compare only between sites with like neighbours, and to about 0.03 electron. In our tests an imbalance of under 0.2 electron followed the gradient poorly.", "At Mn1, Mn2, Fe, Ni and Ga, a coarser mesh of k-points may change the gradient by up to a quarter, or by 0.04 × 10²¹ V/m² where it is small.", "The gradients are those of the magnetic state, whose order, uneven filling of the orbitals or slight distortion can give a site a gradient or an asymmetry that the structure's symmetry forbids. Where it makes a site's atoms differ, the largest is given. Vzz runs from −1.69 to +0.70 at Fe and from −0.42 to +0.24 at Ni. An NQR line leaves out the hyperfine field of that order, which would split it.", "Where the asymmetry is near 1, Vzz's sign and axis say little.", "The remaining notes are on the crystal's structure and ground state.", "In its magnetic order, a distortion shifts atoms by up to 0.05 Å, which is averaged out in the structure that is given."]}, "run_times": {"this_property": ["Our DFT code, r²SCAN single point with electric field gradients, 2 runs (8 atoms, spin-polarised): 2.2 min (1,936 k-points) and 2.9 min (3,920 k-points) on 16 vCPUs (AMD EPYC).", "Our DFT code, r²SCAN single point (8 atoms, 864 k-points, spin-polarised): 79 s on 16 vCPUs (AMD EPYC).", "Together these used 1.7 vCPU-hours."]}}